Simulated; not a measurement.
{"formula": "Y5Au4Ga", "space_group": "P4/mmm", "property": "Mössbauer parameters", "of": {"nucleus": "197Au"}, "method": {"name": "r²SCAN", "program": "dft", "known_error": "Those of linear gold(I) were 11 to 38% too small, and those of square-planar gold(III) up to 1.9 mm/s off, most of all where the measured one is near zero."}, "notes": ["Spin–orbit coupling is left out, which can move the gradients at and beside Au. In our tests it moved some heavy elements' by next to nothing, and Bi's in Bi₂Se₃ by over half.", "The line was fitted to shifts from −1.47 to +2.45 mm/s, so one outside that range may be further off."], "caution": "Some of these results are doubtful; see the notes after them.", "values": {"sites": {"Au1": {"isomer_shift_mm_per_s": null, "quadrupole_splitting_mm_per_s": 0.07, "Vzz_1e21_V_per_m2": 0.65, "asymmetry": 0, "Vzz_axis": "along c"}, "Au2": {"isomer_shift_mm_per_s": null, "quadrupole_splitting_mm_per_s": 0.12, "Vzz_1e21_V_per_m2": 1.18, "asymmetry": 0, "Vzz_axis": "along c"}}}, "structure": {"cell": {"a": 3.578, "c": 17.964}, "sites": [["Y", "1a", 0, 0, 0], ["Y", "2g", 0, 0, 0.2001], ["Y", "2g", 0, 0, 0.4002], ["Au", "2h", 0.5, 0.5, 0.0991], ["Au", "2h", 0.5, 0.5, 0.3017], ["Ga", "1d", 0.5, 0.5, 0.5]], "relaxed_in": "r²SCAN", "starting_structure": "a calculated one from the Alexandria database"}, "ground_state": {"method": "r²SCAN", "program": "dft", "energy_above_hull_meV_per_atom": 55, "magnetic_order": "none"}, "notes_on_the_results": {"notes": ["The parameters are for atoms at rest. Velocities are for the γ ray of 77.3 keV. The splitting has the sign of eQVzz, for the ground level's tabulated quadrupole moment Q of +547 mb (Stone, IAEA, INDC(NDS)-0833, 2021). A site's number counts its element's sites in the structure's order.", "At Au1 the isomer shift comes out as +6.03 mm/s.", "At Au1, a coarser mesh of k-points changes the quadrupole splitting by 0.01 mm/s.", "At Au2 the isomer shift comes out as +5.98 mm/s.", "At Au2, a coarser mesh of k-points changes the quadrupole splitting by 0.01 mm/s.", "By Löwdin's projections in the DFT code, Au1's d orbitals hold 9.60 electrons, and dxy + dx²−y² − (dxz + dyz)/2 − dz² is 0.00, with z along the axis of Vzz; Au2's d orbitals hold 9.59 electrons, and dxy + dx²−y² − (dxz + dyz)/2 − dz² is 0.00, with z along the axis of Vzz. These counts move charge from anions to cations, so they compare only between sites with like neighbours, and to about 0.03 electron. A positive imbalance makes Vzz more positive, but uneven p orbitals, which aren't counted, often outweigh it.", "The isomer shift is against a source in Pt, from the density at the nucleus by a straight line that is fitted to the measured shifts of 12 sites. It misses those by nearly a fifth of their range, so the shift isn't given as a value."]}, "run_times": {"this_property": ["r²SCAN single point with electric field gradients (10 atoms, 1,734 k-points): 2.6 min on 4 vCPUs (Intel Xeon).", "r²SCAN single point with electric field gradients on a coarser k-mesh as a check (10 atoms, 800 k-points): 36 s on 4 vCPUs (Intel Xeon).", "r²SCAN single point (10 atoms, 392 k-points): 34 s on 4 vCPUs (AMD EPYC).", "Together these used 15 vCPU-minutes."]}}